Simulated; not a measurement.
{"formula": "Zr5Ru4In", "space_group": "P4/mmm", "property": "orbital make-up of the electronic states", "method": {"name": "r²SCAN, with Löwdin's projections of the states", "program": "our DFT code", "known_error": "In our tests on 61 crystals, our DFT code and VASP agreed within 0.05 eV on a centre and 1 point on a share nine times in ten, but another choice of orbitals often changes a share by 10 to 60% of itself, and typically moves a centre by 0.1 eV, or by 0.3 for an early metal's d and 0.7 for a metal's p."}, "notes": ["Our DFT code projects the states on free atoms' orbitals, made orthogonal by Löwdin's method, and our own script averages over energy, so counts and shares are approximate.", "A shell's centre is the mean energy of the middle 80% of its filled states, over all its element's atoms, and its marks are the means around their 10% and 90% points. Its count includes its share of the bonds, so a formally empty shell has one too.", "Energies are from the Fermi level, and states are counted down to −12 eV, or −17 for Zr 4d, In 5s and In 5p. A shell may have gaps between its marks, so its centre is a mean and needn't be a level. Weight in a distant band can pull a mark far out, and the centre too.", "Densities of states are of both spins, and are converged to about 5%, except beside narrow peaks and in dips. Those at the Fermi level are averaged over about 0.1 eV, so beside a steep edge they take in its tail.", "The rest of the states lies in shells that aren't named, such as most elements' outer s, or in no orbital, as between the atoms. Most metals' empty p shells aren't projected on, so their neighbours' counts and shares take in part of that weight.", "These states are calculated without spin–orbit coupling, which would split In 5p."], "structure": {"cell": {"a": 3.241, "c": 17.431}, "sites": [["Zr", "1a", 0, 0, 0], ["Zr", "2g", 0, 0, 0.188], ["Zr", "2g", 0, 0, 0.3756], ["Ru", "2h", 0.5, 0.5, 0.0934], ["Ru", "2h", 0.5, 0.5, 0.2807], ["In", "1d", 0.5, 0.5, 0.5]], "relaxed_in": "r²SCAN", "starting_structure": "a calculated one from the Alexandria database"}, "values": {"filled_shells": {"Zr 4d": {"electrons_per_atom": 2.9, "centre_eV": -2.72, "lower_mark_eV": -4.5, "upper_mark_eV": -0.7}, "Ru 4d": {"electrons_per_atom": 7.4, "centre_eV": -2.82, "lower_mark_eV": -4.2, "upper_mark_eV": -1.5}, "In 5s": {"electrons_per_atom": 1.1, "centre_eV": -6.28, "lower_mark_eV": -8.4, "upper_mark_eV": -3.1}, "In 5p": {"electrons_per_atom": 2.3, "centre_eV": -2.89, "lower_mark_eV": -6.5, "upper_mark_eV": -1.0}}, "states_at_the_fermi_level_per_eV_per_atom": 0.31, "mean_states_per_eV_per_atom_in_ranges_from_the_fermi_level": {"−1.5 to 0 eV": 0.53, "−0.3 to 0 eV": 0.32, "0 to 0.3 eV": 0.5, "0 to 1.5 eV": 0.95}, "shares_at_the_fermi_level_percent": {"Zr 4d": 56, "Ru 4d": 25, "In 5p": 7, "In 5s": 1, "the rest": 11}, "states_at_the_fermi_level_per_eV_per_atom_of_its_element": {"Zr 4d": 0.35, "Ru 4d": 0.2, "In 5s": 0.023, "In 5p": 0.2}}, "ground_state": {"method": "r²SCAN", "program": "our DFT code", "energy_above_hull_meV_per_atom": 37, "magnetic_order": "none"}, "notes_on_the_results": {"notes": ["Within 1.5 eV of the Fermi level the density of states, per eV and atom and averaged over about 0.1 eV, is highest (1.35) at +1.30 eV. Within 1.5 eV of the Fermi level it is lowest (0.28) at −0.05 eV."]}, "run_times": {"this_property": ["Our DFT code, r²SCAN single point with density of states (10 atoms, 363 k-points, 1,600-point k-mesh for the density of states): 19 s on 16 vCPUs (AMD EPYC)."]}}